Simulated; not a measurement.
{"formula": "SrNiP", "space_group": "P6_3/mmc", "property": "plasma frequency and Fermi velocity", "method": {"name": "r²SCAN", "program": "The DFT code and BoltzTraP2 26.3.1", "known_error": "In our tests on 28 metals, its plasma frequencies missed the measured ones by 13% in the median and were mostly too high, most of all in the magnets Fe and FeSn, at 1.7 and 2.6 times the measured."}, "notes": ["BoltzTraP2 interpolated the bands from 366 irreducible k-points. The sums over the Fermi surface are at 300 K, without spin–orbit coupling. The plasma frequency is Drude's, unscreened. All electrons are taken to have one mean free path λ, which isn't calculated. Correlations that make electrons heavier are left out."], "caution": "The crystal's structure or ground state is in some doubt; see the notes after the results.", "values": {"plasma_frequency_eV": 4.36, "rms_fermi_velocity_1e5_m_per_s": 4.51, "resistivity_times_mean_free_path_1e-16_ohm_m2": 14.2, "lowest_plasma_frequency_eV": 0.85, "highest_plasma_frequency_eV": 5.31, "resistivity_times_mean_free_path_along_best_axis_1e-16_ohm_m2": 9.72, "resistivity_times_mean_free_path_along_worst_axis_1e-16_ohm_m2": 200}, "structure": {"cell": {"a": 3.899, "c": 9.037}, "sites": [["Sr", "2a", 0, 0, 0], ["Ni", "2c", "1/3", "2/3", 0.25], ["P", "2d", "1/3", "2/3", 0.75]], "relaxed_in": "r²SCAN", "starting_structure": "a calculated one from the Alexandria database"}, "ground_state": {"method": "r²SCAN", "program": "dft", "energy_above_hull_meV_per_atom": 53, "magnetic_order": "none"}, "notes_on_the_results": {"notes": ["The plasma frequency is 5.31 eV in the ab plane and 0.85 along c, with a root mean square of 4.36. On their own k-mesh, these sums have 0.71 states per eV and atom at the Fermi level.", "The resistivity times λ is 9.72 × 10⁻¹⁶ Ω m² in the ab plane and 200 along c, with a harmonic mean of 14.2.", "The remaining notes are on the crystal's structure and ground state.", "The crystal lies 53 meV per atom above another structure of this formula, one built by analogy with a form of BaPdP, in space group Cmce."]}, "run_times": {"this_property": ["r²SCAN single point with band energies, 2 runs (6 atoms, 500 k-points): 12 s (bands at 57 k-points) and 13 s (bands at 165 k-points) on 4 vCPUs (Intel Xeon).", "r²SCAN single point with band energies, 3 runs (6 atoms, 500 k-points): from 6 s (bands at 366 k-points) to 9 s (bands at 320 k-points) on 16 vCPUs (Intel Xeon), summing to 23 s.", "BoltzTraP2, band interpolation and Boltzmann transport, 3 runs (6 atoms, 5 bands): from 5 s (366 irreducible k-points) to 6 s (165 irreducible k-points) on 4 vCPUs (Intel Xeon), summing to 17 s.", "Together these used 8.9 vCPU-minutes."]}}